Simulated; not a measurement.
{"formula": "NaRhCl4", "space_group": "C2/c", "property": "effective masses", "method": {"name": "r²SCAN+rVV10 without spin–orbit coupling or phonons, as the bare bands' conductivity masses, averaged over each edge's carriers at 300 K", "program": "The DFT code and BoltzTraP2 26.3.1"}, "notes": ["A carrier's mass is the harmonic mean over directions.", "The distance to the next band is the least at one k-point, among the states within 0.1 eV of the edge.", "Coordinates of k are in the reciprocal axes of the conventional cell.", "The remaining notes are on the crystal's structure and ground state.", "In our tests on compounds of Rh, Ir, Pd, Pt or Au with oxygen or a halogen, the gap in r²SCAN+rVV10 was typically 30 to 50% narrower than HSE06's, which may itself be too wide."], "caution": "Some of these results are doubtful; see the notes after them.", "values": {"electron_mass_mₑ": 4.6, "electron_masses_by_direction_mₑ": {"at 3° from a": 2.1, "at 3° from the normal to the ab plane": 9.6, "along b": 12}, "electron_density_of_states_mass_mₑ": 10, "effective_density_of_conduction_states_at_300_K_per_cm3": 7.9e+20, "conduction_bottom_at": "zone-boundary point k = (0.5, 0.5, −0.5)", "distance_to_the_next_conduction_band_eV": 0.0, "hole_mass_mₑ": 5.7, "hole_masses_by_direction_mₑ": {"at 2° from a": 2.9, "at 2° from the normal to the ab plane": 9.6, "along b": 14}, "hole_density_of_states_mass_mₑ": 9.1, "effective_density_of_valence_states_at_300_K_per_cm3": 6.9e+20, "valence_top_at": "zone-boundary point k = (0.5, 0.5, 0)", "distance_to_the_next_valence_band_eV": 0.0}, "structure": {"cell": {"a": 7.127, "b": 15.106, "c": 6, "beta": 120.18}, "sites": [["Na", "4e", 0, 0.1912, 0.25], ["Rh", "4e", 0, 0.4421, 0.25], ["Cl", "8f", 0.2125, 0.447, 0.7007], ["Cl", "8f", 0.2246, 0.3339, 0.2311]], "relaxed_in": "r²SCAN+rVV10", "starting_structure": "a calculated one from the Alexandria database"}, "ground_state": {"method": "r²SCAN+rVV10", "program": "dft", "energy_above_hull_meV_per_atom": 47, "magnetic_order": "none"}, "notes_on_the_results": {"notes": ["HSE06 puts the valence top at zone-boundary point k = (0, 1, 0), so the holes' masses may differ from these."], "on_the_method": {"known_error": "We have no test on bands as narrow as its electrons' and holes', whose masses depend strongly on the functional, and whose real carriers often hop as small polarons."}}, "run_times": {"this_property": ["r²SCAN+rVV10 single point with band energies, 5 runs (12 atoms, 40 k-points): from 5 s (bands at 64 k-points) to 32 s (bands at 320 k-points) on 16 vCPUs, summing to 1.8 min.", "r²SCAN+rVV10 single point with band energies (12 atoms, 40 k-points, bands at 1 k-point): 7 s on 4 vCPUs (AMD EPYC).", "BoltzTraP2, band interpolation and Boltzmann transport (12 atoms, 9 bands, 587 irreducible k-points): 8 s on 4 vCPUs (AMD EPYC).", "Together these used 29 vCPU-minutes."]}}